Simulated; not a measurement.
{"formula": "CaMnPH", "space_group": "P4/nmm", "property": "magnetic ground state among collinear orders", "method": {"name": "r²SCAN", "program": "dft", "known_error": "On insulators without a U in our tests, it told rightly whether a magnet has a net moment or is an antiferromagnet in 124 of 135, missed measured ordered moments by 0.4 μB on average, and gave an order to 9 of 22 that really have none. Its competing phases and elements may have used any of our builds. Put on one zero, their energies agreed within 0.13 meV per atom in nine of ten, but about one magnetic run in fifty ended in another state."}, "notes": ["The moments are spins alone, and a site's is that within a sphere whose radius is about 0.4 of its atom's shortest bond."], "caution": "Some of these results are doubtful; see the notes after them.", "values": {"magnetic_order": "antiferromagnetic", "kind_of_order_is_decided_in_this_method": true, "net_moment_μB_per_formula_unit": 0.0, "site_moments_μB": {"Mn": [3.58, -3.58]}, "list_of_orders": [{"order": "the ground state's order (spins opposed in all of the Mn–Mn pairs at 2.76 Å, none at 3.91 Å and none at 8.26 Å)", "energy_meV_per_magnetic_atom": -524}, {"order": "spins opposed in all of the Mn–Mn pairs at 2.76 Å, none at 3.91 Å and all at 8.26 Å", "energy_meV_per_magnetic_atom": -520}, {"order": "spins opposed in half of the Mn–Mn pairs at 2.76 Å, all at 3.91 Å and all at 8.26 Å", "energy_meV_per_magnetic_atom": -385}, {"order": "spins opposed in half of the Mn–Mn pairs at 2.76 Å, half at 3.91 Å and all at 8.26 Å", "energy_meV_per_magnetic_atom": -285}, {"order": "parallel spins", "energy_meV_per_magnetic_atom": 0}]}, "structure": {"origin_choice": 2, "cell": {"a": 3.91, "c": 8.259}, "sites": [["Ca", "2c", 0.25, 0.25, 0.3529], ["Mn", "2a", 0.75, 0.25, 0], ["P", "2c", 0.25, 0.25, 0.8276], ["H", "2b", 0.75, 0.25, 0.5]], "relaxed_in": "r²SCAN", "starting_structure": "a calculated one, made by putting other elements into a structure from the Materials Project or the Crystallography Open Database and relaxing it with the learned potential PET-OMat"}, "ground_state": {"method": "r²SCAN", "program": "dft", "energy_above_hull_meV_per_atom": 0}, "notes_on_the_results": {"notes": ["By their coarse meshes of k-points, the list's energies can be several meV off.", "Spins are opposed in all of the Mn–Mn pairs at 2.76 Å and in none at 3.91 Å. The spins form alternating (100) layers, 2.0 Å apart.", "This is the lowest state found from 27 collinear starts. The list's distances and energies, per Mn, are from rougher runs with fewer k-points, on one structure close to the final one. With the two compared states relaxed and with the full k-points, this state lies 481 meV per Mn below parallel spins. The list leaves out further states, from +4.3 up. In the list, the states at −285 and 0 are metals.", "Without a U, the gap in r²SCAN of a compound with moments on an open d shell can be several times too narrow."]}}